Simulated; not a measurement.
{"formula": "KPb2UBr8", "space_group": "P2/m", "property": "magnetic ground state among collinear orders", "method": {"name": "r²SCAN+U (U = 1 eV on uranium)", "program": "dft", "known_error": "On oxides and halides of Ce and uranium we have tested it on only two measured magnets, which are too few to give its error."}, "notes": ["The moments are spins alone, and a site's is that within a sphere whose radius is about 0.4 of its atom's shortest bond.", "The values with spin–orbit coupling rest on a further run, with no atom moved and the spins started along c. All the others leave it out. A small change in an actinide's spin doesn't show that the coupling matters little.", "The moments on uranium are the spins alone, without the orbital moment, which opposes the spin and is usually as large or larger. The real moments on uranium, and their order, may be quite different, or they may vanish.", "Without spin–orbit coupling, the gap in r²SCAN+U of a compound of Pb, Bi or Po can be far wider than the real one, as it is in PbTe and Bi₂Te₃.", "With spin–orbit coupling a gap in r²SCAN+U is usually too narrow, so it needn't be nearer the real one than the gap without."], "caution": "Some of these results are doubtful; see the notes after them.", "structure": {"cell": {"a": 6.886, "b": 9.222, "c": 7.232, "beta": 90.61}, "sites": [["K", "1a", 0, 0, 0], ["Pb", "2l", 0.5, 0.2448, 0.5], ["U", "1b", 0, 0.5, 0], ["Br", "2m", 0.2646, 0, 0.6353], ["Br", "2n", 0.242, 0.5, 0.665], ["Br", "4o", 0.2486, 0.272, 0.1528]], "relaxed_in": "r²SCAN+U (U = 1 eV on uranium)", "starting_structure": "a calculated one from the Alexandria database"}, "values": {"magnetic_order": "ferromagnetic", "kind_of_order_is_decided_in_this_method": false, "net_moment_μB_per_formula_unit": 3.0, "magnetisation_T": 0.076, "site_moments_μB": {"U": 2.78}, "with_spin_orbit": {"sizes_of_spin_moments_μB": {"U": 2.67}, "net_spin_moment_μB_per_formula_unit": 2.89}, "without_it_on_the_same_k_points": {"sizes_of_spin_moments_μB": {"U": 2.78}, "net_spin_moment_μB_per_formula_unit": 3.0}, "list_of_orders": [{"order": "spins opposed in none of the U–U pairs at 6.89 Å, all at 7.23 Å and all at 9.22 Å", "energy_meV_per_magnetic_atom": -0.1}, {"order": "spins opposed in none of the U–U pairs at 6.89 Å, all at 7.23 Å and none at 9.22 Å", "energy_meV_per_magnetic_atom": -0.1}, {"order": "spins opposed in all of the U–U pairs at 6.89 Å, none at 7.23 Å and all at 9.22 Å", "energy_meV_per_magnetic_atom": -0.1}, {"order": "spins opposed in all of the U–U pairs at 6.89 Å, none at 7.23 Å and none at 9.22 Å", "energy_meV_per_magnetic_atom": -0.1}, {"order": "parallel spins", "energy_meV_per_magnetic_atom": 0}]}, "ground_state": {"method": "r²SCAN+U", "program": "dft", "energy_above_hull_meV_per_atom": 40}, "notes_on_the_results": {"notes": ["By their coarse meshes of k-points, the list's energies can be several meV off.", "The lowest orders that were compared lie within 1 meV per magnetic atom of each other, so in this method the crystal would order only below about 10 K, if at all, unless other pairs of spins couple more strongly.", "The magnetic order is undecided, since the lowest states are too close to rank with confidence. One of them has opposed spins and no net moment, and the values are for another.", "This is the lowest state found from nine collinear starts. The list's distances and energies, per U, are from rougher runs with fewer k-points, on the structure relaxed from parallel spins. With the full k-points, and relaxed only where that promised a gain, the best other state lies 0.1 meV per U higher. The list leaves out further states, from 0.0 up.", "The electrons with a U may settle in several states, and this is the lowest that a search found in this cell. A run that starts from free atoms' orbitals, with high parallel spins, ends instead in another insulating state. That lies 5 meV per atom above the lowest state that a search of the orbitals finds, with both on a starting guess that a learned potential had relaxed and DFT hadn't."]}}